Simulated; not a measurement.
{"formula": "SnTe", "space_group": "Fm-3m", "property": "the thermal expansion, the Grüneisen parameter, and the volume and bulk modulus when warm", "method": {"name": "quasi-harmonic phonons, starting from the crystal as relaxed in r²SCAN+rVV10", "program": "The DFT code; the learned potential PET-OMAD; the learned potential PET-MAD; the learned potential PET-OMat", "settings": {"functional": "PBEsol", "axes": false}, "run_in": "PBEsol", "by_quantity": ["bulk modulus: PBEsol, Reuss's bound at 300 K, on the crystal relaxed again in that", "Grüneisen parameter, linear thermal expansion: PBEsol, quasi-harmonic to first order, at 300 K, on the crystal relaxed again in that", "heat capacity: PBEsol, quasi-harmonic to first order, at constant pressure, with the electrons' part, if any, at 300 K, on the crystal relaxed again in that"], "in_general": "Phonons at a few wavevectors are calculated with the crystal pulled and pushed, after relaxing it in the chosen functional. Grüneisen's relation gives the expansion, at the volume of 0 K. Further anharmonicity and magnetic disorder are left out. For 50 simple crystals at 300 K, PBEsol and r²SCAN were typically 5–10% off measurement, and one time in ten a quarter off (Adachi, 2009; Corruccini and Gniewek, 1961; others). The DFT code gives the forces and stresses. Our own scripts take the compliance and the phonons by finite differences, and sum over the modes. Learned potentials, on structures that they relaxed, usually guide the choice of wavevectors and swelling.", "caveats": ["Learned potentials only chose its wavevectors and screened its stability.", "Here the full approximation takes each frequency as a straight line in the strain. In our test on seven cubic crystals, a fifth to a third of its rise over the first-order value came from that simplification.", "This first-order formula was chosen here over the full quasi-harmonic one because it matched measured expansions better, and this crystal may have been among those compared."]}, "caution": "Some of these results are doubtful; see the notes after them.", "values": {"mean_linear_thermal_expansion_at_300_K_by_PBEsol_in_10⁻⁶/K": 19.7, "mean_linear_thermal_expansion_from_300_to_1000_K_by_PBEsol_in_10⁻⁶/K": null, "mean_Grüneisen_parameter_at_300_K_by_PBEsol": 2.09, "thermal_pressure_coefficient_at_300_K_by_PBEsol_in_MPa/K": 2.74, "Reuss_bulk_modulus_at_300_K_by_PBEsol_in_GPa": "43.8 (and 47.0 at 0 K without vibrations)", "heat_capacity_at_constant_pressure_at_300_K_by_PBEsol_in_J/(K·mol_of_atoms)": 25.6, "volume_at_300_K_with_vibrations_by_PBEsol_in_Å³_per_atom": "31.6 (and 31.03 without them)", "mean_linear_thermal_expansion_at_300_K_in_the_full_quasi-harmonic_approximation_by_PBEsol_in_10⁻⁶/K": 23.3, "share_of_the_positive_part_of_the_expansion_at_300_K_that_modes_with_a_negative_Grüneisen_parameter_cancel_by_PBEsol_in_%": 1}, "structure": {"cell": {"a": 6.33}, "sites": [["Sn", "4a", 0, 0, 0], ["Te", "4b", 0.5, 0.5, 0.5]], "relaxed_in": "r²SCAN+rVV10", "starting_structure": "a measured one from the Crystallography Open Database"}, "notes_on_the_results": {"notes": ["Thermal expansion, quasi-harmonic to first order, in the DFT code with PBEsol, after relaxing the crystal again in that method, to 31.03 Å³ per atom. The phonons are frozen waves at 12 special wavevectors, in supercells of up to 12 atoms, with the crystal pulled and pushed by up to 0.8%. The wavevectors were chosen by the learned potentials PET-OMAD and PET-MAD, which give 21.3 and 38.0 × 10⁻⁶/K for the mean coefficient, on structures that the potentials relaxed and DFT didn't. To judge by them, this set may miss the mean coefficient by 3.6 × 10⁻⁶/K.", "At 300 K the mean linear coefficient is 19.7 × 10⁻⁶/K. The mean coefficient is 17.7 at 100 K, 19.4 at 200 K, 19.8 at 400 K, 19.8 at 500 K and 19.8 at 700 K. By 1000 K its mean length has changed by over 1.7%, beyond which this first-order theory isn't trusted. At face value, and if the crystal stays solid, it gives 19.7 at 1000 K, 19.6 at 1300 K and an average of 19.8 from 300 to 1000 K, which isn't counted as a result. The modes and the stiffness are kept as at 0 K, so a real crystal's coefficient usually rises further when hot.", "At 300 K the coefficient is the mean Grüneisen parameter, 2.09, times the heat capacity, 1.31 J/(K cm³), over three times the bulk modulus, 46.4 GPa by Reuss's bound, all at the volume that zero-point motion gives at 0 K. The first two multiply to the thermal pressure coefficient, by which the pressure rises at fixed volume: 2.74 MPa/K. The full quasi-harmonic approximation, which lets the crystal soften as it swells, gives 23.3 × 10⁻⁶/K, which is no surer. Here the full approximation takes each frequency as a straight line in the strain. In our test on seven cubic crystals, a fifth to a third of its rise over the first-order value came from that simplification.", "The lowest third of the modes, at 50 cm⁻¹ on average and with 69% of their kinetic energy on Sn, have a Grüneisen parameter of 1.22, and add 3.9 × 10⁻⁶/K to the mean coefficient. For the middle third (81 cm⁻¹, 57% on Te) those are 3.14 and 9.9, and for the highest (107 cm⁻¹, 61% on Te) 1.94 and 6.0. In our test, a finer set of wavevectors typically moved such a parameter by under 0.1, but by up to 0.4, and a frequency by up to 6%. The electrons add −0.1 × 10⁻⁶/K to the mean coefficient. Modes with a negative Grüneisen parameter cancel 1% of what the rest adds.", "Zero-point motion changes the static crystal's volume by +0.36%, and warming to 300 K by a further +1.47%, which makes 31.60 Å³ per atom. That takes the bulk modulus from the static crystal's 47.0 GPa to 43.8. The heat capacity at 300 K is 24.6 J/(K·mol of atoms) at constant volume, and 25.6 at constant pressure.", "The calculated modes' frequencies follow, in cm⁻¹ at the volume of 0 K, with each one's Grüneisen parameter under an even pressure in brackets. At q = (1/6, 1/6, 1/6), which stands for 3.7% of the zone: 2 × 34 (2.40), 46 (1.26), 2 × 86 (3.60), 130 (1.53). At L, which stands for 1.9% of the zone: 2 × 79 (2.34), 2 × 100 (1.70), 107 (1.50), 122 (1.26). At q = (1/3, 0, 0), which stands for 3.7% of the zone: 2 × 21 (−0.51), 2 × 64 (6.77), 69 (2.03), 119 (1.28). At q = (1/2, 1/6, 1/6), which stands for 11.1% of the zone: 43 (1.12), 47 (0.99), 80 (2.84), 86 (3.67), 97 (1.91), 120 (1.63). At q = (2/3, 1/3, 1/3), which stands for 14.8% of the zone: 67 (1.85), 68 (1.93), 83 (1.25), 98 (2.34), 103 (2.05), 123 (1.73). At q = (1/2, 1/2, 1/6), which stands for 11.1% of the zone: 52 (0.73), 76 (2.56), 88 (3.32), 98 (1.68), 101 (1.63), 118 (1.51). At q = (1/3, 1/3, 0), which stands for 7.4% of the zone: 30 (−1.06), 59 (2.53), 75 (5.27), 77 (1.61), 99 (2.18), 125 (1.37). At q = (5/6, 1/6, 1/6), which stands for 11.1% of the zone: 46 (1.20), 49 (1.29), 60 (0.50), 85 (3.95), 89 (3.71), 98 (2.98). At X, which stands for 1.9% of the zone: 2 × 33 (1.45), 44 (1.46), 2 × 73 (5.34), 85 (4.48). At q = (2/3, 1/3, 0), which stands for 14.8% of the zone: 40 (−0.31), 65 (2.23), 79 (5.01), 81 (1.18), 99 (2.28), 111 (1.89). At q = (5/6, 1/2, 1/6), which stands for 11.1% of the zone: 52 (0.81), 56 (0.69), 81 (3.17), 90 (3.46), 100 (1.68), 104 (2.31). At q = (1, 1/3, 0), which stands for 7.4% of the zone: 40 (0.33), 45 (0.77), 73 (1.42), 79 (4.93), 81 (4.73), 102 (2.24). Here q is in the reciprocal axes of the conventional cell.", "In DFT the crystal is stable at the wavevectors that were calculated, near the volume that zero-point motion gives it. The electrons are smeared by 0.25 eV, which can hide an instability that comes from states near the Fermi level. The crystal is stable throughout the zone in the learned potentials PET-OMAD and PET-MAD, on structures that the potentials relaxed and DFT didn't. But in the learned potential PET-OMat, which relaxes the structure in place of DFT, the crystal has an imaginary mode of 25i cm⁻¹ at rest or under a slight strain. None of the distortions that DFT tried, frozen in with nothing relaxed, lowers its energy noticeably. If it has a very soft mode after all, DFT's wavevectors miss what that adds. Left out are defects, melting and other changes of phase, and any anharmonicity beyond the modes' shift with strain."], "on_the_method": {"caveats": ["The crystal is stable throughout the zone in the learned potentials PET-OMAD and PET-MAD, on structures that the potentials relaxed and DFT didn't. But in the learned potential PET-OMat, which relaxes the structure in place of DFT, the crystal has an imaginary mode of 25i cm⁻¹ at rest or under a slight strain.", "For the middle third (81 cm⁻¹, 57% on Te) those are 3.14 and 9.9, and for the highest (107 cm⁻¹, 61% on Te) 1.94 and 6.0. In our test, a finer set of wavevectors typically moved such a parameter by under 0.1, but by up to 0.4, and a frequency by up to 6%."]}}, "run_times": {"this_calculation": ["PBEsol single point, 54 runs: from 1 s (2 atoms, 5×5×5 k-mesh) to 72 s (12 atoms, 96 k-points, 528 eV cutoff) on 4 vCPUs (Intel Xeon), summing to 32 min.", "PBEsol relaxation (2 atoms, 7×7×7 k-mesh, 4 steps): 3 s on 4 vCPUs (Intel Xeon).", "PBEsol single point with band energies, 7 runs (2 atoms, 7×7×7 k-mesh): from 1 s (bands at 15 k-points) to 3 s (bands at 378 k-points) on 4 vCPUs (Intel Xeon), summing to 12 s.", "The learned potential PET-OMAD, relaxation, and quasi-harmonic phonons in supercells (2-atom unit cell): 26 s on 4 vCPUs (AMD EPYC).", "The learned potential PET-MAD, relaxation, and quasi-harmonic phonons in supercells (2-atom unit cell): 29 s on 4 vCPUs (AMD EPYC).", "The learned potential PET-OMat, relaxation, and quasi-harmonic phonons in supercells (2-atom unit cell): 26 s on 4 vCPUs (AMD EPYC).", "The learned potential PET-MAD, search for soft phonons and shears in small supercells, with nothing relaxed (2-atom unit cell, 11 irreducible q-points): 21 s on 4 vCPUs (AMD EPYC).", "The learned potential PET-OMat, search for soft phonons and shears in small supercells, with nothing relaxed (2-atom unit cell, 11 irreducible q-points): 16 s on 4 vCPUs (AMD EPYC).", "Together these used 2.3 vCPU-hours."]}}